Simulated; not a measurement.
{"formula": "Ti2Pd2AlSb", "space_group": "I-42d", "property": "point defect", "of": {"defect": "Sb vacancy"}, "method": {"name": "HSE06 supercell at one k-point, with the atoms held where r²SCAN left them after a search in PBEsol, and corrected for its size", "program": "VASP 6.6.1, with our DFT code for the band gap and the permittivities, and pydefect 0.10.1 for the correction"}, "notes": ["Charges from +3 to −3 were calculated, in a supercell of 60 atoms whose images lie 11.4 Å apart. There, at one mean-value k-point, away from Γ, VASP relaxed 17 defect structures with PBEsol, and then, with r²SCAN, the best at each charge that the defect held. A relaxation stops, often at its first step in the second functional, once it is predicted to gain under 4 meV more in the first or 8 meV in the second, and that gain is counted. One that runs out of steps may have up to 50 meV left. The size correction (after Kumagai and Oba) uses a static permittivity of 27 to 28 by axis.", "Each charge's spin was chosen at a k-point that splits degenerate levels, and in PBEsol unless another came close there, so a higher one may be the true one.", "The remaining notes are on the crystal's structure and ground state.", "In an intermetallic compound, boride, carbide or silicide of a transition metal, the gap in r²SCAN can be too wide as well as too narrow."], "caution": "Some of these results are doubtful; see the notes after them.", "values": {"host_band_gap_eV": 0.86, "stable_charges": [1, 0, -1, -2], "transition_levels": [{"charges": "+1/0", "above_valence_band_eV": 0.52, "below_conduction_band_eV": 0.34}, {"charges": "0/-1", "above_valence_band_eV": 0.56, "below_conduction_band_eV": 0.31}, {"charges": "-1/-2", "above_valence_band_eV": 0.69, "below_conduction_band_eV": 0.17}]}, "structure": {"cell": {"a": 6.075, "c": 12.145}, "sites": [["Ti", "8c", 0, 0, 0.2448], ["Pd", "8d", 0.2383, 0.25, 0.125], ["Al", "4a", 0, 0, 0], ["Sb", "4b", 0, 0, 0.5]], "relaxed_in": "r²SCAN", "starting_structure": "a calculated one from the Open Quantum Materials Database"}, "ground_state": {"method": "r²SCAN", "program": "our DFT code", "energy_above_hull_meV_per_atom": 59, "magnetic_order": "none"}, "notes_on_the_results": {"notes": ["VASP then ran HSE06 on five of the defect's structures and on the perfect cell, with the atoms held. Those are the states that were stable in r²SCAN or might become so, and the hybrid hasn't tested any other charge. The valence-band top is the perfect cell's highest level, moved by r²SCAN's step from its k-point to the true top, and the gap of 0.9 eV is HSE06's by our DFT code. These values leave out spin–orbit coupling, which narrows the ground state's gap by 0.03 eV.", "As the Fermi level rises through the gap, the defect's charge goes from +1 to 0, then −1, then −2. (+1/0) lies 0.52 eV above the valence-band top and 0.34 eV below the conduction-band bottom. (0/−1) lies 0.56 eV above the valence-band top and 0.31 eV below the conduction-band bottom. (−1/−2) lies 0.69 eV above the valence-band top and 0.17 eV below the conduction-band bottom.", "Counting from the valence-band top, the study from r²SCAN's energies, in the same gap, has (+1/0) at 0.54 eV; (0/−1) at 0.65 eV; (−1/−2) at 0.80 eV.", "At a charge of +1, its 4 nearest Pd (at first 2.67 Å away) move about 0.1 Å inwards, and its 6 nearest Ti (at first 3.04 to 3.10 Å away) move about 0.05 Å outwards. At a charge of 0, with one unpaired electron and 48% of the atoms' spin on two Ti, its 4 nearest Pd (at first 2.67 Å away) move about 0.1 Å inwards, and its 6 nearest Ti (at first 3.04 to 3.10 Å away) move by under 0.05 Å on average. At a charge of −1, with two unpaired electrons and 65% of the atoms' spin on four Ti, its 4 nearest Pd (at first 2.67 Å away) move about 0.05 Å inwards, and its 6 nearest Ti (at first 3.04 to 3.10 Å away) move by under 0.05 Å on average. At a charge of −2, with three unpaired electrons and 77% of the atoms' spin on six Ti, its 4 nearest Pd (at first 2.67 Å away) move about 0.05 Å inwards, and its 6 nearest Ti (at first 3.04 to 3.10 Å away) move about 0.05 Å inwards.", "That near the conduction-band bottom, and at so high a charge, (−1/−2) may not lie in the gap at all, given the error of the correction for the cell's size.", "The charges 0 and −1 are stable by 0.06 eV at most, which is within this method's error, so they may not all be stable."], "on_the_method": {"known_error": "This sort of defect wasn't checked systematically, but donors' levels deeper than 0.1 eV were 0.3 eV from measured ones on average, and anion vacancies' 0.5 eV."}}, "run_times": {"this_property": ["Our DFT code, r²SCAN single point (12 atoms, 75 k-points): 6 s on 4 vCPUs (AMD EPYC).", "Our DFT code, HSE06 single point with band energies (12 atoms, 75 k-points, bands at 2 k-points): 3.9 min on 16 vCPUs (Intel Xeon).", "Our DFT code, r²SCAN single point with band energies (12 atoms, 75 k-points, bands at 4 k-points): 15 s on 4 vCPUs (Intel Xeon).", "Our DFT code, r²SCAN DFPT Γ-point phonons, permittivity and Born charges with their ground state (12 atoms, 200 k-points, further k-points of its own for the field's response): 2.5 min on 16 vCPUs (Intel Xeon).", "pydefect, finite-size charge corrections, 23 runs: 1 to 4 s each on 4 vCPUs, summing to 50 s.", "Its runs, timed or not, include those on the perfect crystal, and the semilocal search for the defect's structures."]}}